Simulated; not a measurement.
{"formula": "SrCa6Mg", "space_group": "Amm2", "property": "orbital make-up of the electronic states", "method": {"name": "r²SCAN, with Löwdin's projections of the states", "program": "our DFT code", "known_error": "In our tests on 61 crystals, our DFT code and VASP agreed within 0.05 eV on a centre and 1 point on a share nine times in ten, but another choice of orbitals often changes a share by 10 to 60% of itself, and typically moves a centre by 0.1 eV, or by 0.3 for an early metal's d and 0.7 for a metal's p."}, "notes": ["Our DFT code projects the states on free atoms' orbitals, made orthogonal by Löwdin's method, and our own script averages over energy, so counts and shares are approximate."], "caution": "The crystal's structure or ground state is in some doubt; see the notes after the results.", "structure": {"cell": {"a": 6.324, "b": 7.799, "c": 13.556}, "sites": [["Sr", "2a", 0, 0, 0], ["Ca", "2a", 0, 0, 0.493], ["Ca", "2b", 0.5, 0, 0.6571], ["Ca", "4d", 0, 0.2468, 0.2439], ["Ca", "4e", 0.5, 0.2449, 0.4067], ["Mg", "2b", 0.5, 0, 0.1641]], "relaxed_in": "r²SCAN", "starting_structure": "a calculated one from the Alexandria database"}, "values": {"shares_at_the_fermi_level_percent": null}, "ground_state": {"method": "r²SCAN", "program": "our DFT code", "energy_above_hull_meV_per_atom": 47, "magnetic_order": "ferromagnetic", "kind_of_order_is_decided_in_this_method": false}, "notes_on_the_results": {"notes": ["This analysis names no shell of its elements.", "A run for this analysis departs from the ground state's: a moment differs by 0.42 μB. So one of the two isn't converged, or they are in different states. For that reason its figures, which follow, don't count as the crystal's values. States at the Fermi level, per eV and per atom of each element: Sr 4d 0.605 and Ca 3d 0.404. So the states there are 13% Sr 4d, 54% Ca 3d and 33% in other orbitals. The d shells of Sr and Ca are wide enough to take in part of their neighbours' states, so their shares can be too high. All the states, of both spins, per eV and atom: 0.564 at the Fermi level. Below it they average 0.809 over 0.3 eV and 0.733 over 1.5 eV, and above it 1.506 and 1.316. Averaged over about 0.1 eV, the curve that gives those means has 1.050 at its own Fermi level, so the figures at the Fermi level depend much on how the states are smeared and sampled. Within 1.5 eV of the Fermi level, and averaged over about 0.1 eV, that density is highest (1.70) at +0.25 eV. It is lowest (0.57) at −1.40 eV.", "The remaining notes are on the crystal's structure and ground state.", "DFT often gives a metal weak moments that the real one lacks, so this one's may not be real."]}, "run_times": {"this_property": ["Our DFT code, r²SCAN single point with density of states, 4 runs (8 atoms, 1,100-point k-mesh for the density of states, spin-polarised): from 2.4 min (6×6×6 k-mesh) to 5.6 min (576 k-points) on 16 vCPUs (AMD EPYC), summing to 15 min."]}}